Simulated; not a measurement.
{"formula": "C32H24N6O2", "space_group": "P-1", "property": "electric field gradients and quadrupole couplings", "method": {"name": "r²SCAN+rVV10", "program": "dft", "known_error": "In our tests on 74 crystals, 83 quadrupole couplings of various elements lay typically 10% from the measured ones, and within 25% four times in five, though small ones can be far off."}, "notes": ["The gradients are for atoms at rest. Vzz is the tensor's principal value of largest size. A coupling is the size of eQVzz/h, for the isotope's tabulated quadrupole moment Q (Stone, IAEA, INDC(NDS)-0833, 2021). A site's number counts its element's sites in the structure's order.", "Our tests had no ²H, and no ¹⁴N in a molecule. Where water or a CH₃, NH₃ or NH₄ group turns, a measured coupling is an average, and can be far smaller.", "The remaining notes are on the crystal's structure and ground state.", "In a crystal of molecules, the gap in r²SCAN+rVV10 was typically 35 to 45% narrower than by G₀W₀ in our tests."], "structure": {"cell": {"a": 6.171, "b": 9.912, "c": 10.047, "alpha": 91.91, "beta": 97.76, "gamma": 103.48}, "sites": [["C", "2i", 0.0053, 0.3818, 0.2446], ["C", "2i", 0.0325, 0.955, 0.2999], ["C", "2i", 0.0682, 0.2265, 0.0304], ["C", "2i", 0.1033, 0.1422, 0.9138], ["C", "2i", 0.1042, 0.7034, 0.9866], ["C", "2i", 0.1324, 0.6219, 0.8782], ["C", "2i", 0.1564, 0.993, 0.6923], ["C", "2i", 0.17, 0.3063, 0.2518], ["C", "2i", 0.2971, 0.092, 0.916], ["C", "2i", 0.3161, 0.3063, 0.3815], ["C", "2i", 0.3256, 0.0182, 0.8025], ["C", "2i", 0.3384, 0.7176, 0.4922], ["C", "2i", 0.3659, 0.3404, 0.6113], ["C", "2i", 0.4213, 0.5456, 0.011], ["C", "2i", 0.4213, 0.6863, 0.3762], ["C", "2i", 0.4735, 0.7237, 0.6154], ["H", "2i", 0.0143, 0.558, 0.6678], ["H", "2i", 0.1707, 0.9752, 0.383], ["H", "2i", 0.1687, 0.9334, 0.6025], ["H", "2i", 0.2081, 0.7148, 0.0835], ["H", "2i", 0.1687, 0.7324, 0.4869], ["H", "2i", 0.2956, 0.3654, 0.6999], ["H", "2i", 0.3145, 0.5043, 0.0859], ["H", "2i", 0.3217, 0.6829, 0.2783], ["H", "2i", 0.4222, 0.1127, 1.0054], ["H", "2i", 0.4178, 0.7475, 0.709], ["H", "2i", 0.4786, 0.9825, 0.8], ["H", "2i", 0.4833, 0.3488, 0.955], ["O", "2i", 0.2867, 0.5451, 0.8837], ["N", "2i", 0.0587, 0.8804, 0.1935], ["N", "2i", 0.2064, 0.2326, 0.1459], ["N", "2i", 0.237, 0.3384, 0.4933]], "relaxed_in": "r²SCAN+rVV10", "starting_structure": "a measured one from the Crystallography Open Database"}, "values": {"sites": {"C1": {"Vzz_1e21_V_per_m2": 2.22, "asymmetry": 0.22}, "C2": {"Vzz_1e21_V_per_m2": 3.0, "asymmetry": 0.51}, "C3": {"Vzz_1e21_V_per_m2": 2.77, "asymmetry": 0.37}, "C4": {"Vzz_1e21_V_per_m2": 2.61, "asymmetry": 0.46}, "C5": {"Vzz_1e21_V_per_m2": 2.03, "asymmetry": 0.23}, "C6": {"Vzz_1e21_V_per_m2": -3.89, "asymmetry": 0.11}, "C7": {"Vzz_1e21_V_per_m2": 2.92, "asymmetry": 0.16}, "C8": {"Vzz_1e21_V_per_m2": 2.73, "asymmetry": 0.48}, "C9": {"Vzz_1e21_V_per_m2": 3.02, "asymmetry": 0.08}, "C10": {"Vzz_1e21_V_per_m2": 2.59, "asymmetry": 0.49}, "C11": {"Vzz_1e21_V_per_m2": 3.78, "asymmetry": 0.05}, "C12": {"Vzz_1e21_V_per_m2": 3.86, "asymmetry": 0.01}, "C13": {"Vzz_1e21_V_per_m2": 3.08, "asymmetry": 0.56}, "C14": {"Vzz_1e21_V_per_m2": 4.36, "asymmetry": 0.2}, "C15": {"Vzz_1e21_V_per_m2": 2.98, "asymmetry": 0.17}, "C16": {"Vzz_1e21_V_per_m2": 3.06, "asymmetry": 0.09}, "H1": {"Vzz_1e21_V_per_m2": 2.85, "asymmetry": 0.05, "isotope": "2H", "quadrupole_coupling_size_MHz": 0.197, "highest_NQR_line_MHz": 0.15}, "H2": {"Vzz_1e21_V_per_m2": 2.81, "asymmetry": 0.07, "isotope": "2H", "quadrupole_coupling_size_MHz": 0.194, "highest_NQR_line_MHz": 0.149}, "H3": {"Vzz_1e21_V_per_m2": 2.92, "asymmetry": 0.06, "isotope": "2H", "quadrupole_coupling_size_MHz": 0.202, "highest_NQR_line_MHz": 0.154}, "H4": {"Vzz_1e21_V_per_m2": 2.97, "asymmetry": 0.06, "isotope": "2H", "quadrupole_coupling_size_MHz": 0.205, "highest_NQR_line_MHz": 0.157}, "H5": {"Vzz_1e21_V_per_m2": 2.72, "asymmetry": 0.05, "isotope": "2H", "quadrupole_coupling_size_MHz": 0.188, "highest_NQR_line_MHz": 0.144}, "H6": {"Vzz_1e21_V_per_m2": 2.77, "asymmetry": 0.08, "isotope": "2H", "quadrupole_coupling_size_MHz": 0.191, "highest_NQR_line_MHz": 0.147}, "H7": {"Vzz_1e21_V_per_m2": 2.62, "asymmetry": 0.06, "isotope": "2H", "quadrupole_coupling_size_MHz": 0.181, "highest_NQR_line_MHz": 0.139}, "H8": {"Vzz_1e21_V_per_m2": 2.95, "asymmetry": 0.06, "isotope": "2H", "quadrupole_coupling_size_MHz": 0.204, "highest_NQR_line_MHz": 0.156}, "H9": {"Vzz_1e21_V_per_m2": 2.88, "asymmetry": 0.03, "isotope": "2H", "quadrupole_coupling_size_MHz": 0.199, "highest_NQR_line_MHz": 0.151}, "H10": {"Vzz_1e21_V_per_m2": 2.91, "asymmetry": 0.04, "isotope": "2H", "quadrupole_coupling_size_MHz": 0.201, "highest_NQR_line_MHz": 0.153}, "H11": {"Vzz_1e21_V_per_m2": 2.78, "asymmetry": 0.05, "isotope": "2H", "quadrupole_coupling_size_MHz": 0.192, "highest_NQR_line_MHz": 0.147}, "H12": {"Vzz_1e21_V_per_m2": 2.64, "asymmetry": 0.06, "isotope": "2H", "quadrupole_coupling_size_MHz": 0.183, "highest_NQR_line_MHz": 0.14}, "O": {"Vzz_1e21_V_per_m2": 17.0, "asymmetry": 0.68, "isotope": "17O", "quadrupole_coupling_size_MHz": 10.5, "highest_NQR_line_MHz": 2.93}, "N1": {"Vzz_1e21_V_per_m2": -9.83, "asymmetry": 0.29, "Vzz_axis": "at 58° to its shortest bond (to C)", "isotope": "14N", "quadrupole_coupling_size_MHz": 4.86, "highest_NQR_line_MHz": 3.99}, "N2": {"Vzz_1e21_V_per_m2": -9.02, "asymmetry": 0.08, "Vzz_axis": "at 58° to its shortest bond (to C)", "isotope": "14N", "quadrupole_coupling_size_MHz": 4.46, "highest_NQR_line_MHz": 3.43}, "N3": {"Vzz_1e21_V_per_m2": -9.79, "asymmetry": 0.29, "Vzz_axis": "at 58° to its shortest bond (to C)", "isotope": "14N", "quadrupole_coupling_size_MHz": 4.84, "highest_NQR_line_MHz": 3.98}}}, "ground_state": {"method": "r²SCAN+rVV10", "program": "dft", "energy_above_hull_meV_per_atom": 227, "magnetic_order": "none"}, "notes_on_the_results": {"notes": ["By Löwdin's projections, N1's p orbital along the axis of Vzz holds 1.62 electrons, and the two across it 1.14 each on average; N2's p orbital along the axis of Vzz holds 1.61 electrons, and the two across it 1.16 each on average; N3's p orbital along the axis of Vzz holds 1.62 electrons, and the two across it 1.14 each on average. These counts move charge from anions to cations, so they compare only between sites with like neighbours, and to about 0.03 electron. In our tests such counts followed large changes of a gradient, but not always those of about 10%."]}, "run_times": {"this_property": ["r²SCAN+rVV10 single point with electric field gradients (64 atoms, 72 k-points): 24 s on 16 vCPUs (Intel Xeon).", "r²SCAN+rVV10 single point (64 atoms, 72 k-points): 42 s on 16 vCPUs (Intel Xeon).", "Together these used 18 vCPU-minutes."]}}